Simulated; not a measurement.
{"formula": "PdZn2In", "space_group": "P6_3/mmc", "property": "orbital make-up of the electronic states", "method": {"name": "r²SCAN, with Löwdin's projections of the states", "program": "our DFT code", "known_error": "In our tests on 61 crystals, our DFT code and VASP agreed within 0.05 eV on a centre and 1 point on a share nine times in ten, but another choice of orbitals often changes a share by 10 to 60% of itself, and typically moves a centre by 0.1 eV, or by 0.3 for an early metal's d and 0.7 for a metal's p."}, "notes": ["Our DFT code projects the states on free atoms' orbitals, made orthogonal by Löwdin's method, and our own script averages over energy, so counts and shares are approximate.", "A shell's centre is the mean energy of the middle 80% of its filled states, over all its element's atoms, and its marks are the means around their 10% and 90% points. Its count includes its share of the bonds, so a formally empty shell has one too.", "In our tests against measurement (in arXiv:1505.05245 and arXiv:2007.11150), r²SCAN put the d states of Zn and Cd 1.6 to 3.2 eV too high.", "Energies are from the Fermi level, and states are counted down to −12 eV, or −17 for Zn 3d, In 5s and In 5p. A shell may have gaps between its marks, so its centre is a mean and needn't be a level. Weight in a distant band can pull a mark far out, and the centre too.", "Densities of states are of both spins, and are converged to about 5%, except beside narrow peaks and in dips. Those at the Fermi level are averaged over about 0.1 eV, so beside a steep edge they take in its tail.", "The rest of the states lies in shells that aren't named, such as most elements' outer s, or in no orbital, as between the atoms. Most metals' empty p shells aren't projected on, so their neighbours' counts and shares take in part of that weight.", "These states are calculated without spin–orbit coupling, which would split In 5p."], "structure": {"cell": {"a": 4.5, "c": 7.867}, "sites": [["Pd", "2c", "1/3", "2/3", 0.25], ["Zn", "4f", "1/3", "2/3", 0.5762], ["In", "2b", 0, 0, 0.25]], "relaxed_in": "r²SCAN", "starting_structure": "a guess, made by putting other elements into a known structure and scaling its cell"}, "values": {"filled_shells": {"Pd 4d": {"electrons_per_atom": 9.4, "centre_eV": -3.64, "lower_mark_eV": -5.2, "upper_mark_eV": -2.3}, "Zn 3d": {"electrons_per_atom": 10.0, "centre_eV": -7.55, "lower_mark_eV": -7.9, "upper_mark_eV": -7.2}, "In 5s": {"electrons_per_atom": 1.4, "centre_eV": -5.98, "lower_mark_eV": -8.8, "upper_mark_eV": -1.6}, "In 5p": {"electrons_per_atom": 2.7, "centre_eV": -3.46, "lower_mark_eV": -7.4, "upper_mark_eV": -0.5}}, "states_at_the_fermi_level_per_eV_per_atom": 0.24, "mean_states_per_eV_per_atom_in_ranges_from_the_fermi_level": {"−1.5 to 0 eV": 0.35, "−0.3 to 0 eV": 0.25, "0 to 0.3 eV": 0.23, "0 to 1.5 eV": 0.22}, "shares_at_the_fermi_level_percent": {"In 5p": 45, "Pd 4d": 13, "In 5s": 6, "Zn 3d": 1, "the rest": 34}, "states_at_the_fermi_level_per_eV_per_atom_of_its_element": {"Pd 4d": 0.13, "Zn 3d": 0.006, "In 5s": 0.056, "In 5p": 0.44}}, "ground_state": {"method": "r²SCAN", "program": "our DFT code", "energy_above_hull_meV_per_atom": 131, "magnetic_order": "none"}, "notes_on_the_results": {"notes": ["Within 1.5 eV of the Fermi level the density of states, per eV and atom and averaged over about 0.1 eV, is highest (0.42) at the upper end of that range. Within 1.5 eV of the Fermi level it is lowest (0.16) at +1.05 eV."]}, "run_times": {"this_property": ["Our DFT code, r²SCAN single point with density of states (8 atoms, 405 k-points, 2,601-point k-mesh for the density of states): 28 s on 4 vCPUs (AMD EPYC)."]}}